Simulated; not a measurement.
{"series": "Wet etching of Si(OH)₃–NHSi(OH)₃, with 3 further water molecules", "what_changes": "the etchant", "about": "These values are gathered from the members' own records, and the series may have further members that aren't given here. A pair of members is compared in the methods that have both. The methods disagree on it if two put it in opposite orders, each by more than any stated margin, and it's otherwise too close to tell if one is within that margin. Signs are counted likewise. A percentage is null where the mean size is within the margin. Agreement between methods doesn't show that they're right.", "quantities": [{"quantity": "the free-energy barrier at 25 °C, in kJ/mol, as the largest rise from the separate reactants, their complex or an intermediate", "methods_and_checks": ["Each cluster is a free molecule, whose name gives the bond that breaks after a dash, or as atoms 1 and 2 of its SMILES, and one step's rate isn't a film's etch rate. The functionals' values are def2-TZVPD single points by PySCF 2.15.1, in SMD water unless another continuum is named, on B3LYP-D4's structures, which a learned potential proposed, and with B3LYP-D4's vibrations. Any CCSD(T) is Psi4 1.11's DLPNO, with MP2's correction to the basis limit and ωB97M-V's solvation. The separate reactants are the cluster alone, and the etchant with its waters, each at 1 mol/L but for water, which is pure. Every method's barrier is along the path whose top is the lowest found by ωB97M-V, though it may start from a minimum beside that path, and every method's highest free energy is on that same path, which needn't be the lowest by the other methods. These calculations missed their check against measurements. ωB97M-V's barriers are 13 kJ/mol (17%) off on average for molecules in water, and order 49 of 53 clearly different pairs rightly, but its differences are about as far off as the measured ones are large. Against films' etch rates it's 27 kJ/mol (30%) off for Si, Ge and their compounds, and 44 (54%) too low for metals' oxides. It orders only 24 of 35 clear pairs of films rightly, and wrongly makes nitride faster than silica in dilute HF, and Ge slower than Si in H₂O₂.", {"for": ["OH⁻", "H₃O⁺ (hydrolysis)", "water, helped by H₃PO₄", "water, helped by NH₃", "OH⁻ with N(CH₃)₄⁺"], "about": "Water's own path also runs in such a bath, so a barrier above water's doesn't mean that this etchant slows the step."}, {"for": ["two HF", "HF with H₃O⁺", "F⁻ with NH₄⁺", "HF₂⁻ with NH₄⁺", "HF with HCl", "HF with H₃PO₄", "H₃PO₄ with H₃O⁺", "OH⁻ with N(CH₃)₄⁺"], "about": "The etchant's parts start together, and the cost of bringing them together from a dilute bath is left out."}], "members": [{"member": "water", "note": "Associative.", "ωB97M-V": 74.2, "PBE0-D3(BJ)": 63.9, "r²SCAN-D4": 55.4, "LC-ωPBE-D3(BJ)": 69.8, "ωB97M-V in C-PCM": 82.6}, {"member": "OH⁻", "note": "Associative.", "ωB97M-V": 47.5, "PBE0-D3(BJ)": 51.6, "r²SCAN-D4": 48.2, "LC-ωPBE-D3(BJ)": 46.2, "ωB97M-V in C-PCM": 48.4}, {"member": "H₃O⁺ (hydrolysis)", "note": "Associative.", "ωB97M-V": 38.4, "PBE0-D3(BJ)": 41.7, "r²SCAN-D4": 37.2, "LC-ωPBE-D3(BJ)": 44.1, "ωB97M-V in C-PCM": 31.3}, {"member": "HF", "note": "Associative.", "ωB97M-V": 42.0, "PBE0-D3(BJ)": 44.9, "r²SCAN-D4": 35.1, "LC-ωPBE-D3(BJ)": 45.3, "ωB97M-V in C-PCM": 43.2}, {"member": "F⁻", "note": "Associative.", "ωB97M-V": 52.1, "PBE0-D3(BJ)": 45.3, "r²SCAN-D4": 36.9, "LC-ωPBE-D3(BJ)": 56.0, "ωB97M-V in C-PCM": 42.9}, {"member": "HF₂⁻", "note": "Associative.", "ωB97M-V": 54.0, "PBE0-D3(BJ)": 51.7, "r²SCAN-D4": 42.8, "LC-ωPBE-D3(BJ)": 59.5, "ωB97M-V in C-PCM": 51.7}, {"member": "two HF", "note": "Associative. Its zero leaves out the coming together of HF and HF from a dilute bath, whose free energy is +4 kJ/mol by ωB97M-V at 1 mol/L, from three waters round each.", "ωB97M-V": 35.8, "PBE0-D3(BJ)": 37.1, "r²SCAN-D4": 22.1, "LC-ωPBE-D3(BJ)": 37.8, "ωB97M-V in C-PCM": 41.9}, {"member": "H₂F₃⁻", "note": "Associative.", "ωB97M-V": 37.4, "PBE0-D3(BJ)": 40.2, "r²SCAN-D4": 37.6, "LC-ωPBE-D3(BJ)": 44.8, "ωB97M-V in C-PCM": 40.6}, {"member": "HF with H₃O⁺", "note": "Associative. Its zero leaves out the coming together of HF and H₃O⁺ from a dilute bath, whose free energy is +21 kJ/mol by ωB97M-V at 1 mol/L, from three waters round each.", "ωB97M-V": 23.6, "PBE0-D3(BJ)": 24.1, "r²SCAN-D4": 20.2, "LC-ωPBE-D3(BJ)": 31.2, "ωB97M-V in C-PCM": 17.2}, {"member": "F⁻ with NH₄⁺", "note": "Associative. Its zero leaves out the coming together of F⁻ and NH₄⁺ from a dilute bath, whose free energy is −6 kJ/mol by ωB97M-V at 1 mol/L, from three waters round each.", "ωB97M-V": 46.9, "PBE0-D3(BJ)": 44.5, "r²SCAN-D4": 38.7, "LC-ωPBE-D3(BJ)": 52.2, "ωB97M-V in C-PCM": 34.3}, {"member": "HF₂⁻ with NH₄⁺", "note": "Associative. Its zero leaves out the coming together of HF₂⁻ and NH₄⁺ from a dilute bath, whose free energy is +11 kJ/mol by ωB97M-V at 1 mol/L, from three waters round each.", "ωB97M-V": 48.7, "PBE0-D3(BJ)": 48.0, "r²SCAN-D4": 41.2, "LC-ωPBE-D3(BJ)": 50.3}, {"member": "HF with HCl", "note": "Associative. Its zero leaves out the coming together of Cl⁻, H₃O⁺ and HF from a dilute bath, whose free energy is +45 kJ/mol by ωB97M-V at 1 mol/L, from three waters round each.", "ωB97M-V": 14.8, "PBE0-D3(BJ)": 16.6, "r²SCAN-D4": 10.0, "LC-ωPBE-D3(BJ)": 18.7, "ωB97M-V in C-PCM": 6.8}, {"member": "HF with H₃PO₄", "note": "Associative. Its zero leaves out the coming together of HF and H₃PO₄ from a dilute bath, whose free energy is +3 kJ/mol by ωB97M-V at 1 mol/L, from three waters round each. Its record lists a doubt.", "ωB97M-V": 27.6, "PBE0-D3(BJ)": 24.9, "r²SCAN-D4": 12.8, "LC-ωPBE-D3(BJ)": 28.5, "ωB97M-V in C-PCM": 38.6}, {"member": "H₃PO₄", "note": "Associative.", "ωB97M-V": 34.0, "PBE0-D3(BJ)": 34.1, "r²SCAN-D4": 25.7, "LC-ωPBE-D3(BJ)": 37.1, "ωB97M-V in C-PCM": 32.5}, {"member": "H₂PO₄⁻", "note": "Associative.", "ωB97M-V": 59.5, "PBE0-D3(BJ)": 60.9, "r²SCAN-D4": 56.5, "LC-ωPBE-D3(BJ)": 56.7, "ωB97M-V in C-PCM": 65.9}, {"member": "H₃PO₄ with H₃O⁺", "note": "Associative. Its zero leaves out the coming together of H₃PO₄ and H₃O⁺ from a dilute bath, whose free energy is +10 kJ/mol by ωB97M-V at 1 mol/L, from three waters round each.", "ωB97M-V": 57.7, "PBE0-D3(BJ)": 45.9, "r²SCAN-D4": 44.3, "LC-ωPBE-D3(BJ)": 59.1, "ωB97M-V in C-PCM": 64.7}, {"member": "water, helped by H₃PO₄", "note": "Associative. Its record lists a doubt.", "ωB97M-V": 45.1, "PBE0-D3(BJ)": 43.2, "r²SCAN-D4": 35.9, "LC-ωPBE-D3(BJ)": 46.8, "ωB97M-V in C-PCM": 54.0}, {"member": "water, helped by NH₃", "note": "Associative.", "ωB97M-V": 59.9, "PBE0-D3(BJ)": 53.1, "r²SCAN-D4": 47.4, "LC-ωPBE-D3(BJ)": 54.8, "ωB97M-V in C-PCM": 67.6}, {"member": "OH⁻ with N(CH₃)₄⁺", "note": "Associative. Its zero leaves out the coming together of C₄H₁₂N⁺ and OH⁻ from a dilute bath, whose free energy is +6 kJ/mol by ωB97M-V at 1 mol/L, from three waters round each.", "ωB97M-V": 55.3, "PBE0-D3(BJ)": 53.7, "r²SCAN-D4": 48.4, "LC-ωPBE-D3(BJ)": 53.4, "ωB97M-V in C-PCM": 54.7}, {"member": "HO₂⁻, keeping its O–O bond", "note": "Associative.", "ωB97M-V": 49.3, "PBE0-D3(BJ)": 47.6, "r²SCAN-D4": 41.2, "LC-ωPBE-D3(BJ)": 46.9, "ωB97M-V in C-PCM": 52.8}]}, {"quantity": "the path's highest free energy above the separate reactants at 25 °C, in kJ/mol", "methods_and_checks": ["Each cluster is a free molecule, whose name gives the bond that breaks after a dash, or as atoms 1 and 2 of its SMILES, and one step's rate isn't a film's etch rate. The functionals' values are def2-TZVPD single points by PySCF 2.15.1, in SMD water unless another continuum is named, on B3LYP-D4's structures, which a learned potential proposed, and with B3LYP-D4's vibrations. Any CCSD(T) is Psi4 1.11's DLPNO, with MP2's correction to the basis limit and ωB97M-V's solvation. The separate reactants are the cluster alone, and the etchant with its waters, each at 1 mol/L but for water, which is pure. Every method's barrier is along the path whose top is the lowest found by ωB97M-V, though it may start from a minimum beside that path, and every method's highest free energy is on that same path, which needn't be the lowest by the other methods. These calculations missed their check against measurements. ωB97M-V's barriers are 13 kJ/mol (17%) off on average for molecules in water, and order 49 of 53 clearly different pairs rightly, but its differences are about as far off as the measured ones are large. Against films' etch rates it's 27 kJ/mol (30%) off for Si, Ge and their compounds, and 44 (54%) too low for metals' oxides. It orders only 24 of 35 clear pairs of films rightly, and wrongly makes nitride faster than silica in dilute HF, and Ge slower than Si in H₂O₂.", {"for": ["OH⁻", "H₃O⁺ (hydrolysis)", "water, helped by H₃PO₄", "water, helped by NH₃", "OH⁻ with N(CH₃)₄⁺"], "about": "Water's own path also runs in such a bath, so a barrier above water's doesn't mean that this etchant slows the step."}, {"for": ["two HF", "HF with H₃O⁺", "F⁻ with NH₄⁺", "HF₂⁻ with NH₄⁺", "HF with HCl", "HF with H₃PO₄", "H₃PO₄ with H₃O⁺", "OH⁻ with N(CH₃)₄⁺"], "about": "The etchant's parts start together, and the cost of bringing them together from a dilute bath is left out."}], "members": [{"member": "water", "ωB97M-V": 74.2, "PBE0-D3(BJ)": 63.9, "r²SCAN-D4": 53.6, "LC-ωPBE-D3(BJ)": 69.8, "ωB97M-V in C-PCM": 82.6}, {"member": "OH⁻", "ωB97M-V": 31.6, "PBE0-D3(BJ)": 32.1, "r²SCAN-D4": 24.2, "LC-ωPBE-D3(BJ)": 36.7, "ωB97M-V in C-PCM": 26.2}, {"member": "H₃O⁺ (hydrolysis)", "ωB97M-V": 38.4, "PBE0-D3(BJ)": 41.7, "r²SCAN-D4": 37.2, "LC-ωPBE-D3(BJ)": 44.1, "ωB97M-V in C-PCM": 31.3}, {"member": "HF", "ωB97M-V": 42.0, "PBE0-D3(BJ)": 44.9, "r²SCAN-D4": 35.1, "LC-ωPBE-D3(BJ)": 45.3, "ωB97M-V in C-PCM": 43.2}, {"member": "F⁻", "ωB97M-V": 52.1, "PBE0-D3(BJ)": 45.3, "r²SCAN-D4": 32.4, "LC-ωPBE-D3(BJ)": 56.0, "ωB97M-V in C-PCM": 41.0}, {"member": "HF₂⁻", "ωB97M-V": 54.0, "PBE0-D3(BJ)": 51.7, "r²SCAN-D4": 38.1, "LC-ωPBE-D3(BJ)": 59.5, "ωB97M-V in C-PCM": 51.7}, {"member": "two HF", "ωB97M-V": 35.8, "PBE0-D3(BJ)": 37.1, "r²SCAN-D4": 22.1, "LC-ωPBE-D3(BJ)": 37.8, "ωB97M-V in C-PCM": 41.9}, {"member": "H₂F₃⁻", "ωB97M-V": 37.4, "PBE0-D3(BJ)": 40.2, "r²SCAN-D4": 25.5, "LC-ωPBE-D3(BJ)": 44.8, "ωB97M-V in C-PCM": 40.6}, {"member": "HF with H₃O⁺", "ωB97M-V": 18.6, "PBE0-D3(BJ)": 22.9, "r²SCAN-D4": 15.6, "LC-ωPBE-D3(BJ)": 24.0, "ωB97M-V in C-PCM": 12.7}, {"member": "F⁻ with NH₄⁺", "ωB97M-V": 46.9, "PBE0-D3(BJ)": 44.5, "r²SCAN-D4": 38.7, "LC-ωPBE-D3(BJ)": 52.2, "ωB97M-V in C-PCM": 34.3}, {"member": "HF₂⁻ with NH₄⁺", "ωB97M-V": 48.7, "PBE0-D3(BJ)": 46.4, "r²SCAN-D4": 38.5, "LC-ωPBE-D3(BJ)": 50.3}, {"member": "HF with HCl", "ωB97M-V": 10.6, "PBE0-D3(BJ)": 16.6, "r²SCAN-D4": 8.9, "LC-ωPBE-D3(BJ)": 17.8, "ωB97M-V in C-PCM": 4.7}, {"member": "HF with H₃PO₄", "ωB97M-V": 27.6, "PBE0-D3(BJ)": 24.9, "r²SCAN-D4": 12.8, "LC-ωPBE-D3(BJ)": 28.5, "ωB97M-V in C-PCM": 38.6}, {"member": "H₃PO₄", "ωB97M-V": 34.0, "PBE0-D3(BJ)": 34.1, "r²SCAN-D4": 25.7, "LC-ωPBE-D3(BJ)": 37.1, "ωB97M-V in C-PCM": 32.5}, {"member": "H₂PO₄⁻", "ωB97M-V": 47.9, "PBE0-D3(BJ)": 41.7, "r²SCAN-D4": 35.1, "LC-ωPBE-D3(BJ)": 44.4, "ωB97M-V in C-PCM": 44.6}, {"member": "H₃PO₄ with H₃O⁺", "ωB97M-V": 57.7, "PBE0-D3(BJ)": 45.9, "r²SCAN-D4": 44.3, "LC-ωPBE-D3(BJ)": 59.1, "ωB97M-V in C-PCM": 64.7}, {"member": "water, helped by H₃PO₄", "ωB97M-V": 45.1, "PBE0-D3(BJ)": 43.2, "r²SCAN-D4": 35.9, "LC-ωPBE-D3(BJ)": 46.8, "ωB97M-V in C-PCM": 54.0}, {"member": "water, helped by NH₃", "ωB97M-V": 59.9, "PBE0-D3(BJ)": 53.1, "r²SCAN-D4": 44.8, "LC-ωPBE-D3(BJ)": 54.8, "ωB97M-V in C-PCM": 67.6}, {"member": "OH⁻ with N(CH₃)₄⁺", "ωB97M-V": 25.0, "PBE0-D3(BJ)": 21.4, "r²SCAN-D4": 13.5, "LC-ωPBE-D3(BJ)": 26.5, "ωB97M-V in C-PCM": 16.9}, {"member": "HO₂⁻, keeping its O–O bond", "ωB97M-V": 45.5, "PBE0-D3(BJ)": 38.0, "r²SCAN-D4": 26.4, "LC-ωPBE-D3(BJ)": 46.9, "ωB97M-V in C-PCM": 39.4}]}, {"quantity": "the free energy of the whole reaction with the neutral reagent, between separate molecules with no explicit water at 25 °C, in kJ/mol", "methods_and_checks": ["Each cluster is a free molecule, whose name gives the bond that breaks after a dash, or as atoms 1 and 2 of its SMILES, and one step's rate isn't a film's etch rate. The functionals' values are def2-TZVPD single points by PySCF 2.15.1, in SMD water unless another continuum is named, on B3LYP-D4's structures, which a learned potential proposed, and with B3LYP-D4's vibrations. Any CCSD(T) is Psi4 1.11's DLPNO, with MP2's correction to the basis limit and ωB97M-V's solvation. The separate reactants are the cluster alone, and the etchant with its waters, each at 1 mol/L but for water, which is pure.", "Against eight measured equilibria, ωB97M-V's net reactions are 28 kJ/mol (109%) too favourable for the four in which HF replaces a borate's OH, and 6 (47%) off on average for the rest.", {"for": ["HF"], "about": "Against the NBS tables (Wagman et al., J. Phys. Chem. Ref. Data 11, Suppl. 2, 1982), ωB97M-V in SMD hydrates a lone HF 14 kJ/mol (43%) too weakly, and a water 4 kJ/mol (16%) too strongly, which by itself makes the side with HF too high."}], "members": [{"member": "water", "ωB97M-V": -41.4, "PBE0-D3(BJ)": -37.3, "r²SCAN-D4": -42.6, "LC-ωPBE-D3(BJ)": -37.7, "CCSD(T)": -40.2, "ωB97M-V in C-PCM": -44.0}, {"member": "HF", "ωB97M-V": -75.5, "PBE0-D3(BJ)": -70.1, "r²SCAN-D4": -78.8, "LC-ωPBE-D3(BJ)": -70.8, "CCSD(T)": -75.3, "ωB97M-V in C-PCM": -75.8}, {"member": "H₃PO₄", "ωB97M-V": -34.0, "PBE0-D3(BJ)": -30.3, "r²SCAN-D4": -34.2, "LC-ωPBE-D3(BJ)": -32.1, "CCSD(T)": -34.5, "ωB97M-V in C-PCM": -38.4}], "agreement": {"margin": 4.0, "all methods": {"on_each_member's_sign": {"agree": 3, "disagree": 0}, "on_each_pair's_order": {"agree": 3, "disagree": 0}}, "PBE0-D3(BJ) against ωB97M-V": {"on_each_member's_sign": {"agree": 3, "disagree": 0}, "on_each_pair's_order": {"agree": 3, "disagree": 0}, "mean_difference": 4.4, "mean_absolute_difference_as_percent_of_the_mean_size": 8.7, "mean_absolute_difference_in_changes_between_members_as_percent_of_their_mean_size": 4.1}, "r²SCAN-D4 against ωB97M-V": {"on_each_member's_sign": {"agree": 3, "disagree": 0}, "on_each_pair's_order": {"agree": 3, "disagree": 0}, "mean_difference": -1.57, "mean_absolute_difference_as_percent_of_the_mean_size": 3.1, "mean_absolute_difference_in_changes_between_members_as_percent_of_their_mean_size": 7.5}, "LC-ωPBE-D3(BJ) against ωB97M-V": {"on_each_member's_sign": {"agree": 3, "disagree": 0}, "on_each_pair's_order": {"agree": 3, "disagree": 0}, "mean_difference": 3.43, "mean_absolute_difference_as_percent_of_the_mean_size": 6.8, "mean_absolute_difference_in_changes_between_members_as_percent_of_their_mean_size": 6.7}, "CCSD(T) against ωB97M-V": {"on_each_member's_sign": {"agree": 3, "disagree": 0}, "on_each_pair's_order": {"agree": 3, "disagree": 0}, "mean_difference": 0.3, "mean_absolute_difference_as_percent_of_the_mean_size": 1.3, "mean_absolute_difference_in_changes_between_members_as_percent_of_their_mean_size": 4.1}, "ωB97M-V in C-PCM against ωB97M-V": {"on_each_member's_sign": {"agree": 3, "disagree": 0}, "on_each_pair's_order": {"agree": 3, "disagree": 0}, "mean_difference": -2.43, "mean_absolute_difference_as_percent_of_the_mean_size": 4.8, "mean_absolute_difference_in_changes_between_members_as_percent_of_their_mean_size": 9.9}}}]}